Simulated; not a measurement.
{"material": "amorphous Ge₅₀Se₂₇Te₂₃", "nominal_atomic_percent": {"Ge": 50.0, "Se": 27.0, "Te": 23.0}, "how_its_cells_were_made": "A learned potential (a NEP) cooled 6 melts of about 100 atoms (starting temperature 1200 K) at 0.7 K/ps, under 0.3 GPa, and another, PET-MAD, annealed them. VASP, in r²SCAN+rVV10 without spin, then relaxed each glass's atoms and volume at 0 K. The melts were cooled under a load, which was chosen to bring six trial glasses near their measured densities. So fast a quench leaves more disorder than a real glass has, and the composition may really crystallise or unmix.", "cell": "Number 6 of 6. One cell's values scatter about the glass's.", "atoms_in_the_cell": {"Ge": 50, "Se": 27, "Te": 23}, "structure": {"method": "A learned potential's quench, last relaxed in r²SCAN+rVV10 by our DFT code.", "cubic_cell_side_angstrom": 13.984, "positions_angstrom": {"Ge": [[12.12, 8.37, 8.46], [10.13, 1.76, 0.53], [0.51, 12.49, 13.49], [1.88, 10.16, 2.23], [9.36, 0.56, 7.5], [7.86, 7.0, 4.51], [13.89, 9.03, 0.91], [1.01, 8.9, 10.68], [4.55, 12.47, 0.74], [13.6, 5.89, 3.12], [3.36, 4.51, 7.34], [6.94, 3.26, 3.63], [2.25, 10.19, 7.56], [1.21, 5.25, 13.52], [10.45, 7.82, 2.02], [0.82, 1.83, 11.85], [8.26, 13.22, 12.34], [9.81, 12.38, 0.19], [11.46, 4.43, 7.87], [4.33, 6.18, 11.97], [5.39, 10.62, 2.49], [4.85, 1.79, 11.55], [4.27, 2.71, 3.57], [1.79, 2.86, 2.71], [6.02, 2.47, 7.44], [7.82, 8.69, 11.5], [9.31, 12.08, 4.2], [13.09, 0.45, 4.65], [10.92, 2.39, 11.11], [2.56, 1.0, 8.62], [8.02, 13.75, 9.74], [7.43, 10.16, 1.03], [2.37, 12.14, 4.24], [13.03, 10.35, 4.71], [9.66, 10.95, 8.08], [0.29, 5.12, 10.78], [13.37, 13.16, 9.5], [4.44, 7.94, 10.12], [3.45, 8.92, 5.13], [7.05, 3.19, 12.03], [8.96, 5.52, 1.45], [8.0, 5.65, 9.59], [7.87, 5.37, 13.2], [12.68, 3.47, 9.78], [11.41, 8.63, 5.92], [1.35, 5.35, 8.5], [6.42, 6.29, 6.64], [5.48, 13.16, 6.01], [4.21, 0.92, 13.85], [11.78, 13.81, 0.96]], "Se": [[2.54, 7.47, 8.56], [8.07, 12.44, 1.97], [7.76, 1.35, 13.61], [10.97, 13.89, 3.34], [12.13, 10.01, 2.42], [5.24, 4.49, 8.8], [6.73, 8.05, 9.25], [11.01, 3.54, 13.19], [11.02, 12.73, 7.23], [7.48, 11.63, 8.63], [3.92, 8.66, 2.5], [9.82, 6.19, 7.96], [10.62, 9.78, 9.88], [13.91, 10.16, 8.63], [8.71, 2.91, 10.19], [2.41, 7.34, 12.97], [0.45, 13.0, 3.08], [2.84, 2.94, 10.83], [2.65, 11.15, 13.88], [1.38, 13.42, 11.23], [3.49, 2.26, 6.51], [12.92, 7.15, 10.51], [6.27, 7.28, 13.24], [7.42, 4.1, 5.95], [6.82, 5.65, 2.68], [8.49, 8.93, 3.07], [9.2, 9.39, 6.39]], "Te": [[3.67, 10.5, 9.91], [1.65, 1.29, 0.45], [6.18, 11.58, 12.74], [1.8, 12.84, 6.86], [11.39, 13.84, 11.33], [13.2, 10.23, 12.56], [2.14, 5.42, 2.21], [7.86, 0.29, 5.25], [12.91, 6.55, 0.37], [4.08, 6.02, 5.24], [0.79, 8.3, 4.48], [10.56, 6.44, 4.52], [5.3, 0.1, 9.62], [4.98, 3.19, 0.91], [9.72, 3.19, 2.73], [4.42, 13.98, 3.59], [9.83, 9.81, 13.68], [6.08, 10.67, 5.08], [13.52, 5.62, 6.59], [9.6, 6.56, 11.62], [13.81, 1.65, 8.25], [13.16, 2.85, 3.07], [10.73, 2.52, 6.25]]}}, "density": {"method": "The volume that VASP's r²SCAN+rVV10 gave after the learned potential's quench.", "known_error": "It was about 4% under the measured density in 32 chalcogenide glasses and films.", "g_per_cm3": 5.28}, "thermal_conductivity": {"method": "Calculated by the harmonic theory of Allen and Feldman, in r²SCAN+rVV10 without spin, by our plane-wave PAW DFT code. That relaxed the cell's atoms again at its volume, to 0.003 eV/Å, and found its force constants by perturbation theory, at 300 eV and Γ. They were interpolated to 4×4×4 wavevectors. The long-ranged forces of the Born charges are left out in this cell, where the filled and empty levels at that k-point, which may be a defect's, lie within 0.5 eV, and the levels there are smeared by 0.05 eV. A mode's diffusivity sums its couplings to the others by the heat flux, and we gave that sum's delta function a Gaussian's standard deviation of 0.37 meV, which is four spacings of the lower half of the modes. The modes have Bose–Einstein statistics, and the structure is frozen at every temperature. Anharmonicity, the long free paths of sound waves, any electrons' heat and a film's interfaces are left out.", "known_error": "It usually reads low, and it failed its check on changes. For about 35 chalcogenide glasses and films at room temperature, it gave a median of about 0.75 of the measured value, and 0.6 to 1.15 for eight in ten. Most bulk selenides read about 0.7, as did Ge₂Sb₂Te₅, the best-measured film, while one laboratory's films and two Te-rich glasses mostly read high. It followed the changes among bulk Ge–Ga–Se glasses, but among like tellurides it did worse than assuming none. Other temperatures are unchecked, and many such glasses soften or crystallise below 600 K.", "cautions": ["Some of these results are doubtful; see the notes after them."], "at_300_k_w_per_m_k": 0.207, "along_x_y_and_z_at_300_k_w_per_m_k": [0.222, 0.194, 0.203], "by_temperature_w_per_m_k": {"100 K": 0.187, "150 K": 0.199, "200 K": 0.203, "250 K": 0.205, "300 K": 0.207, "400 K": 0.208, "500 K": 0.208, "600 K": 0.209}, "notes_on_the_results": {"cautions": ["In this cell, some interpolated modes away from Γ are imaginary, and are left out."]}}, "run_times": ["r²SCAN+rVV10 relaxation, perturbation theory and Allen–Feldman sums in our DFT code (100 atoms): 790 s on 16 vCPUs (AMD EPYC)."]}